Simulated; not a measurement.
{"title": "Ge (adatom) + Si (top layer) → Ge (top layer) + Si (adatom), on Si(001)-2×1, strained by +3.0% in its plane, with its path", "sort": "an adatom's exchange into the top layer", "process": "epitaxy on Si from the vapour, or its doping, pretreatment or contamination", "equation": "Ge (adatom) + Si (top layer) → Ge (top layer) + Si (adatom)", "surface": "Si(001)-2×1, strained by +3.0% in its plane: rows of dimers, eight to a cell. It is clean. Before the step it holds one adatom, in the lowest place that was found outside the top layer. The displaced atom ends wherever the lowest path that was found leaves it, which needn't be its own lowest place.", "series": [{"series": "an adatom's exchange into the top layer, as the strain changes (dopant: Ge; crystal: Si; face: (001)-2×1; cover: none)", "what_changes": "the strain", "here": "strained by +3.0% in its plane"}, {"series": "an adatom's exchange into the top layer, as the dopant changes (crystal: Si; face: (001)-2×1; cover: none; strain: strained by +3.0% in its plane)", "what_changes": "the dopant", "here": "Ge"}], "method": {"slab": "The slab has 7 atomic layers, and was built, before its strain, at the bulk's r²SCAN+rVV10 lattice constants. Its lowest two layers are held, as is the underside's ending of H. The top's reconstruction and cover were chosen, and weren't tested against others. For this record DFT relaxed all but the 64 held atoms of the slab's 145 (GeSi₁₁₂H₃₂), in a periodic cell of 15.84 by 15.84 Å at 90° (2.51 nm²) that is 22.5 Å high.", "dft": "Plane-wave PAW DFT in our DFT code, with a cutoff of 510 eV (around which the plane waves fade out), the single k-point (0.25, 0.25), Gaussian smearing of 0.02 eV and a dipole correction. Structures were converged on r²SCAN+rVV10's own forces, to 0.03 eV/Å unless a doubt says otherwise, by our optimiser, in which a learned potential only chooses the next point. Each energy is then a single point with a search for lower electronic states, magnetic ones included. The values in HSE06-D3(BJ), rev-vdW-DF2 and RPBE are such single points on r²SCAN+rVV10's structures, and not those methods' own minima or saddles. RPBE has no dispersion term, so can put a state that dispersion binds, as it does a large adsorbed molecule, far too high.", "search": "Paths were searched with the potential PET-MAD (PET-MAD-S 1.6, learned from r²SCAN without spin), with D3(BJ) added. It relaxed 32 chains of images to 8 given ends, and found 31 paths, repeats included. 3 of the lowest paths were then tried in DFT. The record gives one that runs downhill from the gas if there is one, and otherwise the lowest, preferring those without side reactions. Each saddle has a negative curvature in DFT, and was followed down on both sides. A lower path, or another reaction altogether, may exist.", "zero_point_terms": "They are harmonic, from the vibrations of 6 atoms at and around the reacting bonds, with all the others held. Each is for r²SCAN+rVV10's own states, and needn't suit a method whose value is between others. ", "warnings": "The optimiser's points go through the program's interface for dynamics, which can warn of a trajectory's energy whenever the search jumps to an unrelated structure. A real change of electronic state at a given structure shows against its single point, and is then listed as a doubt."}, "known_errors": ["This sort of step hasn't been checked against measurements. Where 17 of our saddles' energies from the gas were set against experiments, mostly for small molecules on silicon and metals, r²SCAN+rVV10 was off by 0.38 eV on average (70% of their mean size), and too low in 16. On the same structures the error was 0.30 eV (55%) in rev-vdW-DF2, 0.28 eV (51%) in RPBE.", "In 94 random steps of this kind, a second search with two to four times the tries found a path more than 0.1 eV lower, or one with no barrier, in 6, where barriers averaged 1.0 eV. Six slower ones hadn't ended, and neither search can find a mechanism that wasn't among its routes.", "On our structures, mostly of non-metals, VASP's single points repeated 133 of r²SCAN+rVV10's barriers to 0.008 eV on average (1% of their mean size), and 159 reaction energies to 0.012 eV (1%). A finer k-mesh moved such values by under 0.01 eV on average (under 1%), and by 0.17 eV at most.", "Energies are electronic ones, extrapolated to no smearing, with no zero-point, thermal or entropy terms and no spin–orbit coupling. They hold for this slab and coverage, and the slab's size wasn't varied for this case."], "doubts": ["Some of these results are doubtful; see the notes after them."], "reacting_bonds": {"site_and_mechanism": "the Ge adatom takes a top Si atom's place, and pushes it out onto the surface"}, "outcome": "Three saddles were found on the path.", "values": [{"quantity": "barrier", "definition": "The energy of saddle 3 less that of the path's start. It's the path's largest rise from a minimum to a later saddle. In rev-vdW-DF2 and RPBE, another of the path's saddles or minima gives a larger value, which is the one given.", "eV": {"r²SCAN+rVV10": 1.37, "HSE06-D3(BJ)": 1.46, "rev-vdW-DF2": 1.47, "RPBE": 1.52}, "agreement": "The slab's 3 methods with dispersion span 0.10 eV, or 7% of r²SCAN+rVV10's value.", "zero_point_term_to_add_eV": {"r²SCAN+rVV10": -0.02}}, {"quantity": "reverse barrier", "definition": "The energy of saddle 3 less that of the path's end. It's the largest such rise on the way back from the path's end.", "eV": {"r²SCAN+rVV10": 0.67, "HSE06-D3(BJ)": 0.69, "rev-vdW-DF2": 0.51, "RPBE": 0.58}, "agreement": "The slab's 3 methods with dispersion span 0.18 eV, or 27% of r²SCAN+rVV10's value.", "zero_point_term_to_add_eV": {"r²SCAN+rVV10": -0.01}}, {"quantity": "reaction energy"}, {"quantity": "reaction energy to the lowest product found"}], "rate_constants": {"about": "log₁₀ of rates in s⁻¹ over one saddle at one site, by harmonic transition-state theory. Each takes its method's energies, and r²SCAN+rVV10's quantum vibrations of the atoms that the zero-point terms cover, with those under 50 cm⁻¹ raised to that. The spread is that of the methods with dispersion. It isn't the whole error, since tunnelling, other paths, anharmonic motion and the other atoms' entropy are left out. None is given where a barrier is too low for the theory, or from a molecule that the method binds by under 3kT. They haven't been checked against measurements, and aren't rates of growth or etching.", "tables": [{"of": "From the path's start over saddle 3. In rev-vdW-DF2 and RPBE another saddle or minimum gives a larger rise, so there the step is probably slower. ", "rates": [{"celsius": 400, "log10_per_second": {"r²SCAN+rVV10": 2.8, "HSE06-D3(BJ)": 2.2, "rev-vdW-DF2": 3.4, "RPBE": 2.7}, "spread_in_decades": 1.2}, {"celsius": 600, "log10_per_second": {"r²SCAN+rVV10": 5.2, "HSE06-D3(BJ)": 4.7, "rev-vdW-DF2": 5.6, "RPBE": 5.1}, "spread_in_decades": 0.9}, {"celsius": 800, "log10_per_second": {"r²SCAN+rVV10": 6.7, "HSE06-D3(BJ)": 6.2, "rev-vdW-DF2": 7.0, "RPBE": 6.6}, "spread_in_decades": 0.8}, {"celsius": 1000, "log10_per_second": {"r²SCAN+rVV10": 7.7, "HSE06-D3(BJ)": 7.3, "rev-vdW-DF2": 8.0, "RPBE": 7.6}, "spread_in_decades": 0.7}]}, {"of": "Backwards from the path's end over saddle 3. ", "rates": [{"celsius": 400, "log10_per_second": {"r²SCAN+rVV10": 7.6, "HSE06-D3(BJ)": 7.4, "rev-vdW-DF2": 8.8, "RPBE": 8.3}, "spread_in_decades": 1.4}, {"celsius": 600, "log10_per_second": {"r²SCAN+rVV10": 8.7, "HSE06-D3(BJ)": 8.6, "rev-vdW-DF2": 9.7, "RPBE": 9.3}, "spread_in_decades": 1.1}, {"celsius": 800, "log10_per_second": {"r²SCAN+rVV10": 9.5, "HSE06-D3(BJ)": 9.4, "rev-vdW-DF2": 10.2, "RPBE": 9.9}, "spread_in_decades": 0.8}, {"celsius": 1000, "log10_per_second": {"r²SCAN+rVV10": 10.0, "HSE06-D3(BJ)": 9.9, "rev-vdW-DF2": 10.6, "RPBE": 10.3}, "spread_in_decades": 0.7}]}]}, "notes": ["HSE06-D3(BJ)'s values are less sure, since the program warned of the surface before the step, saddle 1, saddle 2, saddle 3 and the path's end (dispersion reference change).", "rev-vdW-DF2's values are less sure, since the program warned of the path's start, saddle 2 and saddle 3 (unconfirmed state).", "In rev-vdW-DF2 the atoms' moments differ much from r²SCAN+rVV10's in saddle 3.", "RPBE's values are less sure, since the program warned of the path's end (unconfirmed state)."], "states": {"about": "All of these are r²SCAN+rVV10's, unless a key names another method. An atom's number is its place in the cell, and a bonded neighbour is any atom within about 1.3 times the sum of the covalent radii, which at a saddle can be a mere contact. Energies count from the surface before the step, with any arriving gas far away. An imaginary wavenumber is from DFT's curvature along a direction that the optimiser's model gave, so its size is a lower limit. Bader's charges are left out where their basins were doubtful, and on a slab with covalent bonds between like atoms, where their signs can mislead. Löwdin's are on another scale, and are too positive by the electrons that their orbitals miss, as their mean shows. Atoms' moments are Hirshfeld's. A slab's gap and edges are those of the whole thin slab at its k-points, surface states and underside included, so they aren't the material's own. Those points omit Γ, so they can overstate even the slab's gap, and serve only to compare states. The dipole is the whole cell's, and is positive where its positive end is on top.", "in_order": [{"state": "the surface before the step", "is": "a minimum", "energy_eV": 0.0, "bonded_neighbours_Å": {"Ge145": "Si12 2.45, Si16 2.47, Si28 2.49", "Si12": "Si11 2.40, Si24 2.42, Si28 2.46, Ge145 2.45"}, "loewdin_charges_e": {"Ge145": -0.02, "Si12": 0.11, "mean of all atoms": 0.04}, "gap_eV": {"r²SCAN+rVV10": 0.19, "HSE06-D3(BJ)": 0.46}, "band_edges_from_the_vacuum_eV": {"r²SCAN+rVV10": {"highest_filled": -4.99, "lowest_empty": -4.79}, "HSE06-D3(BJ)": {"highest_filled": -5.06, "lowest_empty": -4.6}}, "dipole_e_Å": -0.22}, {"state": "the path's start", "is": "a minimum", "energy_eV": -0.21, "bonded_neighbours_Å": {"Ge145": "Si12 2.46, Si16 2.46, Si28 2.52", "Si12": "Si11 2.38, Si24 2.42, Si28 2.44, Ge145 2.46"}, "loewdin_charges_e": {"Ge145": -0.02, "Si12": 0.07, "mean of all atoms": 0.04}, "moments_muB": {"cell": 0.0, "Si15": -0.53, "Si11": 0.53, "Si4": -0.42, "Si8": 0.42}, "gap_eV": {"r²SCAN+rVV10": 0.33, "HSE06-D3(BJ)": 0.66}, "dipole_e_Å": -0.16}, {"state": "saddle 1", "is": "a saddle", "energy_eV": 0.67, "imaginary_wavenumber_per_cm": 62, "bonded_neighbours_Å": {"Ge145": "Si12 2.27, Si28 2.56", "Si12": "Ge145 2.27, Si11 2.34, Si24 2.48, Si28 2.70"}, "loewdin_charges_e": {"Ge145": 0.12, "Si12": 0.19, "mean of all atoms": 0.04}, "moments_muB": {"cell": 0.0, "Si4": -0.43, "Si3": 0.43, "Si8": 0.37, "Si7": -0.36}, "gap_eV": {"r²SCAN+rVV10": 0.29, "HSE06-D3(BJ)": 0.59}, "dipole_e_Å": -0.22, "other_bonds_since_the_reactants": "Si16–Ge145 parted"}, {"state": "intermediate 1", "is": "a minimum", "energy_eV": 0.6, "other_bonds_since_the_reactants": "Si24–Ge145 formed, and Si16–Ge145 parted"}, {"state": "intermediate 2", "is": "a minimum", "energy_eV": 0.56, "other_bonds_since_the_reactants": "Si24–Ge145 formed, and Si16–Ge145 parted"}, {"state": "saddle 2", "is": "a saddle", "energy_eV": 1.06, "imaginary_wavenumber_per_cm": 58, "bonded_neighbours_Å": {"Ge145": "Si12 2.34, Si28 2.48, Si24 2.64", "Si12": "Si11 2.33, Si24 2.54, Ge145 2.34"}, "loewdin_charges_e": {"Ge145": -0.09, "Si12": 0.12, "mean of all atoms": 0.04}, "moments_muB": {"cell": 0.0, "Si4": -0.44, "Si16": 0.44, "Si9": -0.42, "Si11": 0.42}, "gap_eV": {"r²SCAN+rVV10": 0.41, "HSE06-D3(BJ)": 0.64}, "dipole_e_Å": -0.14, "other_bonds_since_the_reactants": "Si24–Ge145 formed, and Si12–Si28 and Si16–Ge145 parted"}, {"state": "intermediate 3", "is": "a minimum", "energy_eV": 0.95, "other_bonds_since_the_reactants": "Si8–Si12 and Si24–Ge145 formed, and Si12–Si28 and Si16–Ge145 parted"}, {"state": "saddle 3", "is": "a saddle", "energy_eV": 1.16, "imaginary_wavenumber_per_cm": 163, "bonded_neighbours_Å": {"Ge145": "Si12 2.34, Si24 2.41, Si28 2.42", "Si12": "Si11 2.33, Si8 2.78, Si24 2.93, Ge145 2.34"}, "loewdin_charges_e": {"Ge145": -0.1, "Si12": 0.1, "mean of all atoms": 0.04}, "moments_muB": {"cell": 0.0, "Si7": -0.49, "Si16": 0.43, "Si9": -0.42, "Si15": -0.42}, "gap_eV": {"r²SCAN+rVV10": 0.19, "HSE06-D3(BJ)": 0.42}, "dipole_e_Å": -0.16, "other_bonds_since_the_reactants": "Si8–Si12 and Si24–Ge145 formed, and Si12–Si28 and Si16–Ge145 parted"}, {"state": "the path's end", "is": "a minimum", "energy_eV": 0.49, "bonded_neighbours_Å": {"Ge145": "Si12 2.36, Si24 2.42, Si28 2.44, Si11 2.76", "Si12": "Si11 2.28, Ge145 2.36"}, "loewdin_charges_e": {"Ge145": -0.05, "Si12": 0.13, "mean of all atoms": 0.04}, "moments_muB": {"cell": 0.0, "Si8": 0.49, "Si15": -0.46, "Si16": 0.45, "Si7": -0.44}, "gap_eV": {"r²SCAN+rVV10": 0.36, "HSE06-D3(BJ)": 0.63}, "dipole_e_Å": -0.11, "other_bonds_since_the_reactants": "Si11–Ge145 and Si24–Ge145 formed, and Si12–Si24, Si12–Si28 and Si16–Ge145 parted"}]}, "structures": {"about": "Positions in Å of the reacting groups and the atoms that hold them, with the vacuum along +z. The slab is periodic in its plane, so two bonded atoms may be printed a cell apart. The minima and saddles are r²SCAN+rVV10's.", "the path's start": "Si8 11.04 4.00 14.62; Si11 8.66 7.96 14.69; Si12 11.03 8.09 14.80; Si16 11.04 11.71 14.80; Si24 11.77 6.07 13.70; Si28 11.82 9.90 13.37; Ge145 12.35 9.89 15.83", "saddle 1": "Si8 11.03 3.99 14.64; Si11 8.29 7.86 15.09; Si12 10.61 7.87 14.81; Si16 11.22 11.85 14.93; Si24 11.72 6.00 13.62; Si28 11.80 9.97 13.58; Ge145 12.72 8.43 15.41", "saddle 2": "Si8 10.92 4.03 14.45; Si11 8.41 7.81 14.76; Si12 10.51 7.08 15.46; Si16 11.11 11.85 14.64; Si24 11.75 6.00 13.54; Si28 11.85 9.85 13.65; Ge145 12.63 7.96 15.06", "saddle 3": "Si8 10.89 4.20 14.62; Si11 8.32 7.73 15.00; Si12 10.20 6.61 15.81; Si16 11.08 11.89 14.67; Si24 11.81 6.01 13.44; Si28 11.80 9.91 13.61; Ge145 11.95 7.90 14.94", "the path's end": "Si8 11.10 3.99 14.70; Si11 8.49 7.90 14.77; Si12 9.72 6.75 16.31; Si16 11.06 11.88 14.67; Si24 11.80 5.93 13.57; Si28 11.72 9.89 13.61; Ge145 11.25 7.88 14.91"}, "notes_on_the_results": {"doubts": ["In at least one state a bare dimer is flat, with opposed spins, where the clean face's are buckled. ", "The program warned of the lowest product in HSE06-D3(BJ) (dispersion reference change).", "The program warned of the electronic state or energy of intermediate 2 (unconfirmed state)."]}, "run_times": ["relaxations with the learned potential PET-MAD and D3(BJ), 5 runs (145 atoms): 55 to 313 s each on 8 vCPUs (AMD EPYC).", "r²SCAN+rVV10 relaxation in our DFT code, with the learned potential PET-MAD choosing the steps, 12 runs (145 atoms): 64 to 1,357 s each on 16 vCPUs (AMD EPYC, Intel Xeon).", "r²SCAN+rVV10 single point in our DFT code, with a search for lower electronic states, 31 runs (145 atoms): 189 to 1,430 s each on 16 vCPUs (AMD EPYC, Intel Xeon).", "search for the step's paths with the learned potential PET-MAD and D3(BJ) (145 atoms): 4,865 s on 16 vCPUs (Intel Xeon).", "r²SCAN+rVV10 search for saddles and their ends in our DFT code, with the learned potential PET-MAD choosing the steps, 2 runs (145 atoms): 4,752 to 28,354 s each on 16 vCPUs (AMD EPYC).", "rev-vdW-DF2 single point in our DFT code, with a search for lower electronic states, 2 runs (145 atoms): 71 to 150 s each on 16 vCPUs (AMD EPYC, Intel Xeon).", "RPBE single point in our DFT code, with a search for lower electronic states, 2 runs (145 atoms): 82 to 132 s each on 16 vCPUs (AMD EPYC).", "HSE06-D3(BJ) single point in our DFT code, with a search for lower electronic states (145 atoms): 23 s on one H100.", "HSE06-D3(BJ) single point in our DFT code, with a search for lower electronic states (145 atoms): 21 s on one H200.", "rev-vdW-DF2 single points on 5 structures in our DFT code, with a search for lower electronic states (145 atoms): 2,655 s on 16 vCPUs (AMD EPYC).", "RPBE single points on 5 structures in our DFT code, with a search for lower electronic states (145 atoms): 2,180 s on 16 vCPUs (AMD EPYC).", "HSE06-D3(BJ) single points on 5 structures in our DFT code, with a search for lower electronic states (145 atoms): 104 s on one H200.", "r²SCAN+rVV10 force constants by finite differences in our DFT code, 6 runs (145 atoms): 593 to 3,201 s each on 16 vCPUs (AMD EPYC)."]}